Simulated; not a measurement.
{"material": "amorphous C₅₆H₄₄ at 2.476 g/cm³", "nominal_atomic_percent": {"C": 56.0, "H": 44.0}, "how_its_cells_were_made": "Learned potentials (NEPs) cooled 6 melts of about 146 atoms (starting temperature 4000 K) at 8.8 K/ps, at the stated density. Of several coolings of each, the amorphous one of lowest energy was annealed by the learned potential PET-MAD. The amorphous ones were 6 from NEP89. VASP, in r²SCAN+rVV10 without spin, then relaxed each glass's atoms at 0 K. Springs hindered gas molecules from forming while it was hot. The density is an input. So fast a quench leaves far more dangling bonds than a real film has, and the composition may really crystallise or unmix.", "cells": 6, "density": {"method": "It's an input.", "g_per_cm3": 2.48}, "pressure": {"method": "The static pressure at that density, in r²SCAN+rVV10 by our DFT code.", "known_error": "It was within 1.5 GPa of VASP's in 19 films. It depends on the quench, and isn't a prediction of a deposited film's stress.", "caution": "Some of these results are doubtful; see the notes after them.", "gpa": 32.0, "notes_on_the_results": {"caution": ["At this density the quenched network is strongly compressed, so the values below aren't those of a film that is free of stress."]}}, "thermal_conductivity": {"method": "Calculated by the harmonic theory of Allen and Feldman, in r²SCAN+rVV10 without spin, by our plane-wave PAW DFT code. That relaxed each cell's atoms again at its volume, to 0.003 eV/Å, and found its force constants by perturbation theory, at 500 eV and the k-point (¼, ¼, ¼). They were interpolated to 4×4×4 wavevectors, with the long-ranged forces of the Born charges. Those forces are left out in cells 2, 3, 4, 5 and 6, where the filled and empty levels at that k-point, which may be a defect's, lie within 0.5 eV, and the levels there are smeared by 0.05 eV. A mode's diffusivity sums its couplings to the others by the heat flux, and we gave that sum's delta function a Gaussian's standard deviation of 2.7 to 2.8 meV, which is four spacings of the lower half of the modes. The modes have Bose–Einstein statistics, and the structure is frozen at every temperature. Anharmonicity, the long free paths of sound waves, any electrons' heat and a film's interfaces are left out.", "known_error": "It failed its check, and can read far too low. For 17 films of silicon nitride, silicon and carbon at room temperature, it gave a median 0.7 of the measured value, and 0.4 to 1.0 for eight in ten. It told them apart no better than one constant does. Hydrogenated silicon came out at a third of the measured value, and a bulk diamond-like carbon at under a tenth. Three carbon films read 0.8 to 1.5 at room temperature, and 0.4 to 0.9 at 100 K.", "numerical_tests": "In tests on ten networks' cells, more k-points moved the value at 300 K by 1% or less, and the Born charges' forces by up to 3%. Twice the atoms raised silicon's by 11%. VASP's force constants, with our own sum, agreed within about 1% in one cell.", "cautions": ["Some of these results are doubtful; see the notes after them."], "at_300_k_w_per_m_k": 1.51, "its_standard_error_over_the_cells": 0.02, "by_cell_at_300_k_w_per_m_k": {"1": 1.51, "2": 1.49, "3": 1.49, "4": 1.47, "5": 1.6, "6": 1.52}, "thermal_diffusivity_at_300_k_mm2_per_s": 0.766, "by_temperature_w_per_m_k": {"100 K": 0.395, "150 K": 0.71, "200 K": 1.01, "250 K": 1.28, "300 K": 1.51, "400 K": 1.89, "500 K": 2.15, "600 K": 2.34}, "notes_on_the_results": {"cautions": ["In cells 1, 3, 5 and 6, halving or doubling the Gaussian changes the value at 300 K by 11 to 14%.", "In every cell, halving or doubling the Gaussian changes the value at 100 K by 28 to 41%."]}}, "minimum_thermal_conductivity": {"method": "Cahill and Pohl's formula, for comparison, with the speeds of sound from Voigt's averages of VASP's r²SCAN+rVV10 elastic constants. For those a learned potential proposed how the ions follow a strain.", "known_error": "For 17 films, the value at 300 K was a median 0.75 of the measured one, and 0.55 to 1.5 for eight in ten. It told them apart no better than one constant does.", "longitudinal_and_transverse_speeds_km_per_s": [13.9, 7.94], "at_300_k_w_per_m_k": 2.1, "at_high_temperature_w_per_m_k": 5.8}, "thermodynamics": {"method": "Our harmonic sums over the same r²SCAN+rVV10 modes of our DFT code, at constant volume.", "known_error": "They weren't checked against measurements. They leave out anharmonicity, expansion, the glass transition and the configurational entropy.", "heat_capacity_j_per_g_k": {"100 K": 0.0992, "150 K": 0.236, "200 K": 0.404, "250 K": 0.595, "300 K": 0.799, "400 K": 1.21, "500 K": 1.56, "600 K": 1.85}, "vibrational_entropy_at_300_k_j_per_k_and_mole_of_atoms": 3.08, "zero_point_energy_mev_per_atom": 249.0}, "vibrations": {"method": "Our sums over the same harmonic r²SCAN+rVV10 modes and Allen–Feldman diffusivities of our DFT code, with the cells pooled. A participation ratio is 1 where all atoms share a mode's energy equally.", "known_error": "They weren't checked against measurements. In four cells of various glasses, VASP's wavenumbers agreed within about 5 cm⁻¹ (root mean square). So small a cell describes the lowest band poorly, and overstates a localised mode's participation ratio.", "columns": ["per cent of the modes", "their mean diffusivity in mm²/s", "per cent of the conductivity at 300 K", "their mean participation ratio at Γ", "per cent of the infrared intensity at Γ, by the Born charges of cell 1"], "by_wavenumber_per_cm": {"0 to 200": [1.2, 2.713, 17.6, 0.23, 0.1], "200 to 400": [6.3, 1.091, 32.7, 0.35, 3.9], "400 to 600": [9.6, 0.756, 26.0, 0.4, 6.5], "600 to 800": [9.4, 0.591, 13.7, 0.37, 5.9], "800 to 1000": [9.6, 0.366, 5.2, 0.34, 6.4], "1000 to 1200": [14.0, 0.246, 2.8, 0.37, 11.0], "1200 to 1400": [20.5, 0.182, 1.7, 0.36, 21.4], "1400 to 1600": [13.2, 0.084, 0.3, 0.19, 12.1], "1600 to 1800": [1.4, 0.015, 0.0, 0.03, 6.0], "1800 to 2000": [0.2, 0.003, 0.0, 0.02, 0.1], "2600 to 2800": [0.1, 0.0, 0.0, 0.01, 0.0], "2800 to 3000": [0.5, 0.006, 0.0, 0.01, 3.3], "3000 to 3200": [5.8, 0.004, 0.0, 0.01, 12.6], "3200 to 3400": [6.9, 0.004, 0.0, 0.01, 6.8], "3400 to 3600": [1.3, 0.001, 0.0, 0.01, 3.7]}}, "run_times": ["r²SCAN+rVV10 relaxation, perturbation theory with a field and Allen–Feldman sums in our DFT code (145 atoms): 510 s on 16 vCPUs (AMD EPYC).", "r²SCAN+rVV10 relaxation, perturbation theory and Allen–Feldman sums in our DFT code, 5 runs (145 to 146 atoms): 409 to 485 s each on 16 vCPUs (AMD EPYC)."]}